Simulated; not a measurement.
{"material": "amorphous Ta₈₇Al₁₃ oxide", "family": "amorphous high-κ oxides", "design": {"base": "Ta", "second": "Al", "second_percent": 13, "third": null, "third_percent": 0, "fourth": null, "fourth_percent": 0, "nitrogen": 0}, "nominal_atomic_percent": {"Al": 3.86, "O": 70.33, "Ta": 25.82}, "method": "One cell of this glass, which learned potentials quenched from the melt and DFT then relaxed. One cell's values scatter about the glass's. Springs kept the hot anions from pairing. So fast a quench leaves more disorder than a real glass has, and the composition may really crystallise or unmix. VASP then calculated the cells in r²SCAN+rVV10 at one k-point, without spin. A cell counts as relaxed if no force is over 0.15 eV/Å. A learned potential proposes how the ions follow a strain or a field, and directions in which it slides are pinned. That can leave one cell's modulus a fifth too high. The moduli are Voigt's averages, an upper bound. Neighbours are counted within 1.32 times the cation's usual distance to its three nearest anions, and their means are over the cations. The mean bond length averages each kind of bond's median. The formation energy is from the elements' crystals and molecules, whose runs had their own cutoff and k-meshes, with no correction. The electrons' responses are plain r²SCAN's. The spectrum is of independent electrons on a finer mesh, with the empty bands raised by HSE06's shift. Tauc's line is fitted where α is 30,000 to 200,000 per cm, and no gap is given where it ends well below the cells' lowest transitions. The index is at 633 nm, from ε∞ in a finite field, with that spectrum's dispersion.", "check_against_measurements": {"summary": "Against measurements on dense films and bulk glasses of oxides and oxynitrides, this method's mean error, and its root-mean-square error in a change, were: density 1% low and 5% (45 cases); Young's modulus 18% low and 21% (29 cases); index 1% high and 3% (34 cases); dielectric constant κ 3% low and 37% (76 cases); Tauc gap 13% low and 23% (31 cases, and 1 with no value). Over amorphous materials of all sorts, they were 1% high and 2% for 50 bond lengths, and 1% high and 13% for 53 coordination numbers. No formation energy or thermal conductivity was compared.", "properties": {"density": {"bar": "met", "least_change_taken_as_resolved": "12%"}, "Young's modulus": {"bar": "missed, with an error in a change of 21% (23% among films), against a bar of 11% and 64% for predicting no change", "least_change_taken_as_resolved": "26%"}, "refractive index": {"bar": "missed, with an error in a change of 4.1% among films, against a bar of 3.5% and 19% for predicting no change", "least_change_taken_as_resolved": "7%"}, "dielectric constant κ": {"bar": "missed, with an error in a change of 37% (45% among films), against a bar of 15% and 90% for predicting no change", "least_change_taken_as_resolved": "57%"}, "Tauc gap": {"bar": "missed, with an error in a change of 23%, against a bar of 9% and 39% for predicting no change", "least_change_taken_as_resolved": "26%"}, "mean bond length": {"bar": "missed, with an error in a change of 2.7% among films, against a bar of 2% and 22% for predicting no change", "least_change_taken_as_resolved": "4%"}, "mean coordination number": {"bar": "missed, with an error in a change of 13% (15% among films), against a bar of 10% and 69% for predicting no change", "least_change_taken_as_resolved": "17%"}}}, "atoms_in_the_cell": {"Al": 4, "O": 71, "Ta": 26}, "density_g_per_cm3": 7.465, "youngs_modulus_gpa": 93.688, "mean_coordination": 5.533, "mean_bond_length_angstrom": 1.95, "formation_energy_ev_per_atom": -3.017, "static_dielectric_constant": 16.223, "refractive_index": 2.091, "tauc_gap_ev": 4.631, "bulk_modulus_gpa": 71.341, "shear_modulus_gpa": 36.564, "electronic_dielectric_constant": 4.198, "hse06_gap_between_levels_at_gamma_ev": 4.491, "failures": [], "structure_from_the_learned_potential": {"cubic_cell_side_angstrom": 11.071, "positions_angstrom": {"Al": [[0.255, 7.346, 7.392], [3.955, 9.546, 5.972], [8.465, 7.271, 9.235], [6.145, 10.124, 0.19]], "O": [[7.587, 11.02, 10.537], [10.744, 8.41, 6.022], [2.973, 9.784, 1.688], [3.794, 8.142, 4.944], [4.372, 6.339, 8.339], [2.75, 1.555, 6.251], [7.376, 4.934, 6.976], [8.88, 1.076, 4.275], [8.385, 9.596, 4.677], [5.271, 3.786, 9.109], [2.314, 10.121, 5.885], [2.226, 10.528, 10.273], [5.266, 1.157, 7.909], [7.72, 3.84, 11.069], [7.226, 2.22, 1.772], [9.836, 2.554, 0.085], [6.979, 7.311, 3.635], [6.698, 6.129, 1.203], [7.554, 4.685, 3.609], [4.442, 8.64, 7.418], [2.513, 6.411, 3.657], [3.319, 2.112, 10.643], [0.883, 0.81, 4.241], [0.11, 3.882, 9.724], [10.658, 6.477, 2.924], [9.173, 4.751, 1.753], [9.687, 9.26, 2.414], [7.407, 2.028, 9.335], [5.005, 10.874, 5.671], [1.27, 1.036, 1.244], [0.873, 7.864, 9.226], [1.997, 7.255, 6.907], [0.863, 10.601, 7.967], [9.354, 3.375, 4.99], [7.533, 1.768, 6.824], [5.015, 2.184, 4.315], [8.612, 8.268, 10.683], [5.575, 8.438, 0.121], [7.669, 7.794, 6.291], [10.118, 0.021, 6.24], [5.091, 0.381, 0.813], [6.733, 7.37, 8.952], [5.353, 3.316, 6.545], [1.37, 8.806, 3.488], [7.304, 9.521, 1.564], [9.444, 3.149, 7.726], [9.148, 6.012, 4.991], [3.328, 7.76, 10.162], [2.721, 5.113, 10.527], [10.945, 3.158, 2.804], [9.606, 7.992, 8.087], [0.371, 4.789, 4.815], [4.397, 6.927, 2.093], [2.491, 3.376, 3.451], [1.887, 7.42, 1.392], [3.075, 4.947, 6.109], [5.288, 3.614, 1.981], [6.453, 0.322, 3.243], [0.052, 5.565, 7.495], [10.139, 10.674, 10.068], [4.995, 9.13, 2.945], [3.422, 1.349, 2.421], [7.975, 10.274, 7.652], [0.084, 5.948, 0.146], [0.056, 8.965, 0.462], [0.289, 2.215, 6.57], [2.201, 3.419, 8.257], [8.997, 0.434, 1.472], [8.934, 5.638, 9.674], [5.633, 10.053, 9.385], [5.388, 6.171, 5.625]], "Ta": [[7.039, 4.417, 1.779], [3.3, 8.197, 3.006], [9.257, 9.737, 0.487], [3.449, 3.604, 9.605], [8.173, 1.862, 0.152], [0.675, 9.794, 9.604], [4.58, 1.57, 6.083], [3.759, 6.73, 6.618], [6.709, 3.444, 7.77], [8.212, 10.803, 3.239], [0.183, 3.792, 7.895], [6.093, 7.835, 2.043], [9.094, 9.147, 6.396], [3.032, 0.29, 0.771], [0.185, 8.089, 2.321], [5.046, 8.033, 9.222], [1.092, 0.373, 6.157], [9.336, 1.914, 6.081], [1.815, 6.775, 10.702], [2.153, 4.878, 4.507], [6.819, 0.294, 8.572], [5.321, 1.74, 2.539], [1.274, 2.005, 2.867], [7.233, 6.305, 5.279], [9.75, 4.805, 3.706], [9.802, 4.611, 10.923]]}}, "structure_relaxed_by_dft": {"cubic_cell_side_angstrom": 10.979, "positions_angstrom": {"Al": [[0.228, 7.275, 7.271], [4.028, 9.497, 5.909], [8.374, 7.17, 9.113], [6.081, 10.044, 0.15]], "O": [[7.537, 10.92, 10.427], [10.65, 8.34, 5.905], [2.943, 9.662, 1.6], [3.84, 8.089, 4.903], [4.271, 6.26, 8.281], [2.718, 1.574, 6.183], [7.363, 4.995, 6.974], [8.762, 1.077, 4.255], [8.281, 9.492, 4.587], [5.314, 3.841, 9.093], [2.393, 10.068, 5.746], [2.252, 10.476, 10.084], [5.143, 1.238, 7.96], [7.67, 3.814, 0.014], [7.167, 2.215, 1.801], [9.798, 2.544, 0.087], [6.957, 7.252, 3.587], [6.672, 6.084, 1.155], [7.456, 4.657, 3.642], [4.398, 8.558, 7.353], [2.501, 6.375, 3.709], [3.319, 2.139, 10.585], [0.822, 0.79, 4.167], [0.152, 3.923, 9.68], [10.611, 6.384, 2.978], [9.071, 4.705, 1.79], [9.616, 9.171, 2.36], [7.358, 2.023, 9.296], [5.097, 10.836, 5.729], [1.236, 1.028, 1.162], [0.839, 7.757, 9.099], [1.947, 7.151, 6.752], [0.872, 10.419, 7.808], [9.222, 3.343, 5.004], [7.424, 1.695, 6.826], [4.978, 2.214, 4.301], [8.551, 8.164, 10.562], [5.509, 8.364, 0.107], [7.527, 7.763, 6.235], [10.016, 10.967, 6.159], [5.047, 0.396, 0.78], [6.656, 7.277, 8.855], [5.407, 3.332, 6.524], [1.361, 8.757, 3.463], [7.249, 9.459, 1.519], [9.305, 3.111, 7.719], [9.098, 5.996, 5.017], [3.241, 7.745, 10.089], [2.692, 5.076, 10.491], [10.845, 3.162, 2.774], [9.511, 7.9, 7.974], [0.36, 4.664, 4.871], [4.371, 6.845, 2.084], [2.487, 3.355, 3.364], [1.896, 7.303, 1.427], [3.079, 4.819, 6.089], [5.199, 3.599, 1.939], [6.346, 0.306, 3.219], [0.022, 5.51, 7.426], [10.075, 10.601, 9.944], [4.96, 9.086, 2.903], [3.352, 1.271, 2.43], [7.915, 10.163, 7.613], [10.976, 5.995, 0.231], [0.113, 8.882, 0.42], [0.252, 2.153, 6.559], [2.196, 3.405, 8.196], [8.947, 0.436, 1.449], [8.843, 5.547, 9.549], [5.562, 9.969, 9.288], [5.318, 6.043, 5.525]], "Ta": [[6.962, 4.384, 1.797], [3.275, 8.138, 2.975], [9.192, 9.642, 0.441], [3.464, 3.615, 9.527], [8.129, 1.846, 0.176], [0.69, 9.686, 9.483], [4.567, 1.619, 6.086], [3.721, 6.65, 6.517], [6.745, 3.482, 7.785], [8.117, 10.718, 3.187], [0.17, 3.755, 7.844], [6.057, 7.772, 2.017], [8.993, 9.066, 6.315], [3.002, 0.287, 0.708], [0.196, 7.986, 2.301], [4.973, 7.95, 9.146], [1.11, 0.345, 6.051], [9.233, 1.852, 6.062], [1.765, 6.714, 10.621], [2.138, 4.802, 4.496], [6.747, 0.325, 8.479], [5.236, 1.733, 2.526], [1.258, 1.981, 2.798], [7.171, 6.231, 5.245], [9.668, 4.755, 3.732], [9.708, 4.588, 10.859]]}}, "run_times": ["melt and quench on the learned potential PET-MAD-S 1.6 (with VASP's single points, to correct its pressure), 6 runs (101 atoms): 6,665 to 11,068 s each on 4 vCPUs (AMD EPYC).", "r²SCAN+rVV10 relaxation in VASP, 6 runs (101 atoms): 351 to 1,124 s each on 16 vCPUs (AMD EPYC, Intel Xeon).", "r²SCAN response to a field in VASP, 4 runs (101 atoms): 951 to 2,588 s each on 16 vCPUs (AMD EPYC, Intel Xeon).", "r²SCAN+rVV10 force constants in VASP, 4 runs (101 atoms): 504 to 689 s each on 16 vCPUs (AMD EPYC, Intel Xeon).", "r²SCAN+rVV10 elastic constants in VASP, 6 runs (101 atoms): 772 to 2,433 s each on 16 vCPUs (AMD EPYC, Intel Xeon).", "HSE06 levels in VASP, 4 runs (101 atoms): 298 to 410 s each on 16 vCPUs (AMD EPYC).", "r²SCAN optical spectrum in VASP, 4 runs (101 atoms): 639 to 855 s each on 16 vCPUs (AMD EPYC, Intel Xeon)."]}